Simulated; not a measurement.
{"material": "amorphous In₁₃S₆₆Te₂₁", "family": "infrared chalcogenide glasses", "design": {"base": "S", "second": "Te", "second_percent": 21, "third": "In", "third_percent": 13, "fourth": null, "fourth_percent": 0}, "nominal_atomic_percent": {"In": 13.0, "S": 66.0, "Te": 21.0}, "method": "One cell of this glass. A learned potential (a NEP) made a melt of about 100 atoms at 1400 K. The DFT code then cooled it on r²SCAN+rVV10's own forces, from 1200 to 300 K at 14 K/ps under 0.3 GPa, at Γ, with large-core PAW datasets, a cutoff of 300 eV, a smearing of 0.15 eV, steps of 7 fs and a loose convergence of the electrons. It then relaxed the atoms and the volume at 0 K, with its usual datasets. One cell's values scatter about the glass's. The load was chosen to bring six trial glasses near their measured densities when a learned potential cooled them. So fast a quench leaves more disorder than a real glass has, and the composition may really crystallise or unmix. The DFT code calculated the cells in r²SCAN+rVV10 at Γ, without spin. A cell counts as relaxed if no force is over 0.15 eV/Å. A learned potential proposes how the ions follow a strain or a field, and directions in which it slides are pinned. That can leave one cell's modulus a fifth too high. The moduli are Voigt's averages, an upper bound. Neighbours are counted within 0.4 Å of the sum of their covalent radii but not across four-membered rings, and their means are over the atoms. The mean bond length averages each kind of bond's median. The formation energy is from the elements' crystals, in the same build and at the same cutoff but on their own k-meshes, with no correction. The electrons' responses are plain r²SCAN's. ε∞ and the Born charges are by perturbation theory, on a shifted 2×2×2 mesh. The spectrum is the DFT code's, of independent electrons on a 2×2×2 mesh, with the empty bands raised by HSE06's shift. Tauc's line is fitted where α is 100,000 to 400,000 per cm. The index is at 1550 nm, from that spectrum alone. The index leaves out the defects' absorption, below the Tauc gap or under 0.25 eV in r²SCAN. From that cut up to the foot of the range of Tauc's fit, or to 0.2 eV above the cut if that is higher, ε₂ is capped by a curve of Tauc's form, (1 − cut/E)², which is scaled to meet the spectrum there, so that ε₂ falls to zero with no step. That shape is a choice. The cut, and the share of ε₂ that the cap keeps, are the whole glass's. A nearly gapless cell's index can be a fifth from the others'. In plain r²SCAN this cell's gap is 1.27 eV at Γ, but 1.20 eV on the spectrum's mesh, so a gap at Γ overstates its band gap.", "check_against_measurements": "None of these values has been checked against measurements.", "atoms_in_the_cell": {"In": 14, "S": 67, "Te": 21}, "density_g_per_cm3": 3.717, "youngs_modulus_gpa": null, "mean_coordination": 2.647, "mean_bond_length_angstrom": 2.44, "formation_energy_ev_per_atom": -0.129, "static_dielectric_constant": 13.25, "refractive_index": 2.674, "tauc_gap_ev": null, "bulk_modulus_gpa": null, "shear_modulus_gpa": null, "electronic_dielectric_constant": 7.27, "hse06_gap_between_levels_at_gamma_ev": 1.755, "failures": [], "structure_relaxed_by_dft": {"cubic_cell_side_angstrom": 14.219, "positions_angstrom": {"In": [[13.125, 9.271, 12.177], [7.637, 13.828, 9.333], [2.722, 3.447, 9.035], [3.662, 0.383, 7.703], [2.269, 7.495, 8.79], [11.633, 8.324, 8.887], [11.202, 7.864, 0.901], [1.407, 6.603, 12.44], [8.663, 6.539, 8.435], [2.783, 9.739, 11.464], [1.563, 13.846, 10.897], [5.18, 3.634, 6.617], [9.048, 0.329, 12.728], [0.166, 10.783, 8.855]], "S": [[0.582, 7.599, 6.803], [10.17, 8.996, 2.862], [9.124, 11.271, 5.782], [1.323, 5.087, 0.242], [11.21, 12.9, 12.884], [7.95, 12.193, 12.588], [8.533, 11.779, 10.664], [9.549, 14.066, 7.758], [10.518, 11.25, 13.948], [3.242, 12.983, 5.808], [1.034, 1.364, 12.611], [12.468, 6.865, 13.118], [5.379, 12.672, 8.93], [6.164, 1.356, 7.25], [11.698, 3.324, 4.873], [8.487, 2.325, 4.626], [7.589, 6.573, 10.725], [6.456, 9.09, 12.843], [9.061, 7.39, 13.9], [2.689, 2.397, 1.403], [3.58, 9.538, 4.177], [8.665, 0.942, 0.895], [3.573, 1.404, 10.137], [3.403, 7.222, 11.091], [0.652, 9.46, 5.974], [7.718, 4.112, 12.918], [10.514, 8.978, 11.14], [11.985, 10.544, 7.949], [12.704, 3.472, 13.728], [7.429, 4.479, 10.94], [5.108, 4.156, 4.197], [4.126, 6.347, 7.478], [4.817, 4.923, 8.864], [6.45, 13.088, 2.333], [11.987, 3.79, 1.364], [1.214, 8.956, 13.322], [7.909, 6.358, 5.408], [6.727, 0.203, 0.811], [0.092, 4.99, 11.078], [13.927, 11.906, 11.114], [3.501, 0.958, 2.622], [12.138, 5.734, 2.129], [4.227, 7.577, 4.159], [7.626, 4.905, 6.869], [8.625, 9.031, 8.066], [2.755, 12.181, 12.325], [1.129, 0.066, 8.46], [1.527, 9.481, 4.08], [13.32, 0.632, 3.896], [13.921, 8.386, 9.991], [7.625, 1.347, 11.024], [8.835, 9.311, 5.991], [2.81, 2.682, 6.66], [2.594, 10.093, 8.98], [0.875, 5.084, 9.176], [11.042, 6.001, 8.524], [1.164, 12.858, 2.116], [13.932, 0.583, 14.016], [11.924, 0.379, 2.432], [5.131, 12.435, 5.343], [0.246, 12.894, 0.281], [9.418, 5.71, 4.196], [12.302, 10.269, 0.153], [0.039, 12.888, 7.438], [3.162, 13.294, 1.848], [5.392, 10.286, 11.55], [12.367, 1.493, 5.522]], "Te": [[12.256, 1.998, 10.0], [0.827, 6.445, 2.164], [5.961, 11.096, 7.237], [3.76, 2.499, 13.453], [11.668, 11.716, 5.207], [5.583, 9.325, 0.869], [3.644, 6.694, 1.974], [10.254, 12.953, 3.196], [6.884, 0.411, 5.095], [8.261, 5.283, 2.093], [10.262, 2.099, 8.18], [7.501, 10.909, 2.024], [10.754, 2.829, 12.244], [5.642, 4.589, 14.131], [12.064, 9.058, 4.321], [13.204, 5.05, 5.691], [5.264, 12.561, 12.509], [10.249, 6.707, 11.946], [6.866, 3.036, 3.023], [11.369, 12.059, 10.523], [1.221, 4.583, 4.233]]}}, "notes_on_the_results": {"why_null": "Values of tauc_gap_ev that aren't known to be sound are left out. Values of youngs_modulus_gpa, bulk_modulus_gpa and shear_modulus_gpa that aren't known to be sound are left out."}, "run_times": ["melt and quench on a learned NEP in LAMMPS, and an anneal on PET-MAD-S 1.6, of which only 4 hot melts are used here, 6 runs (98 to 102 atoms): 1,458 to 1,749 s each on 4 vCPUs (AMD EPYC).", "r²SCAN+rVV10 dynamics in the DFT code, for one of a quench's four stages, 16 runs (98 to 102 atoms): 299 to 393 s each on one H100.", "r²SCAN+rVV10 relaxation, 4 runs (98 to 102 atoms): 118 to 247 s each on 8 vCPUs (AMD EPYC, Intel Xeon).", "r²SCAN optical spectrum and HSE06 levels in the DFT code, 4 runs (98 to 102 atoms): 72 to 222 s each on 16 vCPUs (AMD EPYC, Intel Xeon).", "r²SCAN+rVV10 elastic constants in the DFT code, with the ions' moves proposed by the learned potential PET-MAD-S 1.6, 4 runs (98 to 102 atoms): 264 to 325 s each on 16 vCPUs (AMD EPYC, Intel Xeon).", "r²SCAN response to a field in the DFT code, 4 runs (98 to 102 atoms): 17 to 20 s each on one H100.", "r²SCAN+rVV10 force constants in the DFT code, along moves proposed by the learned potential PET-MAD-S 1.6, 4 runs (98 to 102 atoms): 143 to 293 s each on 16 vCPUs (Intel Xeon)."]}